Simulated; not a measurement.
{"formula": "MoB", "space_group": "I4_1/amd", "property": "dilute substitutional solute", "of": {"solute": "Hf", "on_the_site_of": "Mo"}, "method": {"name": "r²SCAN supercell, relaxed in a fixed cell and corrected for its strain", "program": "dft", "known_error": "In pure non-magnetic metals, plain r²SCAN missed 22 measured heats of solution by 0.13 eV on average and up to 0.5, 32 changes of volume by 0.6 Å³ and up to 3.8, with transition metals' the worst, and 18 bindings with a vacancy by 0.07 eV and up to 0.2, and all three heats at saturation were 0.3 to 0.7 eV too high; no compound was checked."}, "notes": ["One atom of Hf took the place of one of Mo in a supercell of 72 atoms that repeats every 9.3 Å, and the atoms were relaxed in the fixed cell.", "No site between the atoms was calculated. Each relaxation kept its starting symmetry, so a lower form with less would have been missed. Zero-point motion and the entropy of vibrations are left out."], "structure": {"origin_choice": 2, "cell": {"a": 3.115, "c": 16.963}, "sites": [["Mo", "8e", 0, 0.25, 0.0718], ["B", "8e", 0, 0.25, 0.2196]], "relaxed_in": "r²SCAN", "starting_structure": "a measured one from the Crystallography Open Database"}, "values": {"replaces": "Mo", "heat_of_solution_from_its_element_eV": -1.51, "chemical_potential_of_the_replaced_atom_for_that_heat_from_its_element_eV": -0.75, "heat_of_solution_at_saturation_eV": 0.38, "change_of_volume_Å3_per_solute_atom": 3.9}, "ground_state": {"method": "r²SCAN", "program": "dft", "energy_above_hull_meV_per_atom": 0, "magnetic_order": "none"}, "notes_on_the_results": {"notes": ["Its heat of solution on Mo is −1.51 eV, counted from hcp Hf (space group P6_3/mmc), so dissolving it gives off heat. That is for the growth of the host that favours the solute most, with a chemical potential, counted from the element at 0 K, of −0.75 eV for Mo, in equilibrium with solid MoB₂ from the Materials Project. At saturation the heat on Mo is 0.38 eV, with chemical potentials, counted from the elements at 0 K, of −1.17 eV for Hf and −0.03 eV for Mo, in equilibrium with solid HfB₂ from the Materials Project and solid Hf₂Mo₃B₄ (structure by analogy). That heat depends on how stable solid Hf₂Mo₃B₄ really is, for which only a predicted structure was used. The higher that is, the less dissolves there. The other elements' sites weren't calculated, and may be cheaper.", "Relaxing moves the nearest atoms: 7 B by 0.03 Å outwards on average. By the cell's stress and the host's bulk modulus, each atom of Hf would swell the crystal by 3.9 Å³, or 38% of a mean atom's volume. For the fixed cell's strain, 0.01 eV has been taken off its energy there. No moment was put on the solute."]}, "run_times": {"this_property": ["Choice of a supercell: 3 s on 16 vCPUs (AMD EPYC).", "r²SCAN single point, 5 runs: from 25 s (8 atoms, 1,800 k-points) to 2.5 min (72 atoms, 200 k-points) on 16 vCPUs (AMD EPYC), summing to 4.9 min.", "r²SCAN relaxation in a fixed cell, 2 runs (72 atoms, 3×3×3 k-mesh): 37 s (4 steps) and 53 s (5 steps) on 16 vCPUs (AMD EPYC).", "Together these used 1.7 vCPU-hours.", "Its runs, timed or not, include those on the perfect crystal, but not any shared ones behind its elements' energies and its competing phases."]}}